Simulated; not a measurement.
{"formula": "Sr2Ge2Se5", "space_group": "P2_1/c", "property": "band gap", "method": {"name": "HSE06, without phonons or spin–orbit coupling, but for the values that name the coupling", "program": "dft", "known_error": "In our tests on 150 semiconductors to which it gave 1 to 4 eV, HSE06 missed the measured gap by 0.3 eV on average, and was up to about 1 eV too narrow in ionic ones."}, "notes": ["Coordinates of k are in the reciprocal axes of the conventional cell."], "values": {"band_gap_eV": 2.15, "gap_type": "direct", "valence_top_at": "zone-boundary point k = (0.5, 0, 0)", "conduction_bottom_at": "zone-boundary point k = (0.5, 0, 0)", "least_direct_gap_eV": 2.15, "band_gap_with_spin_orbit_eV": 2.14}, "structure": {"cell": {"a": 8.451, "b": 12.29, "c": 12.094, "beta": 130.58}, "sites": [["Sr", "4e", 0.0142, 0.1625, 0.4685], ["Sr", "4e", 0.4597, 0.6971, 0.5211], ["Ge", "4e", 0.1589, 0.0507, 0.1638], ["Ge", "4e", 0.4861, 0.0195, 0.6879], ["Se", "4e", 0.0656, 0.2056, 0.2214], ["Se", "4e", 0.0996, 0.0887, 0.9406], ["Se", "4e", 0.253, 0.5575, 0.9575], ["Se", "4e", 0.3224, 0.5079, 0.286], ["Se", "4e", 0.4776, 0.7125, 0.7928]], "relaxed_in": "r²SCAN+rVV10", "starting_structure": "a calculated one from the Materials Project"}, "ground_state": {"method": "r²SCAN+rVV10", "program": "dft", "energy_above_hull_meV_per_atom": 0, "band_gap_eV": 1.63, "magnetic_order": "none"}, "notes_on_the_results": {"notes": ["The gap with spin–orbit coupling is HSE06's, less the 0.01 eV that the coupling takes from the gap in r²SCAN on this structure."]}, "run_times": {"this_property": ["HSE06 single point with band energies (36 atoms, 8 k-points, bands at 5 k-points): 73 s on 32 vCPUs (AMD EPYC).", "r²SCAN single point (36 atoms, 12 k-points): 48 s on 4 vCPUs (AMD EPYC).", "r²SCAN single point (36 atoms, 54 k-points): 38 s on 16 vCPUs (AMD EPYC).", "r²SCAN single point with band energies, 3 runs (36 atoms, 12 k-points): from 33 s (bands at 29 k-points) to 57 s (bands at 54 k-points) on 16 vCPUs (AMD EPYC), summing to 2.0 min.", "r²SCAN+SOC single point with band energies (36 atoms, 12 k-points, with a search for the band edges over many further k-points): 98 s on 16 vCPUs (AMD EPYC).", "Together these used 1.9 vCPU-hours.", "Of these, the runs added for a study of the band edges with spin–orbit coupling (methods run: r²SCAN, r²SCAN+SOC) used 72 vCPU-minutes.", "A calculation may also rest on runs that weren't added for it."]}}